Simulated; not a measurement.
{"material": "amorphous B₅₆Si₄₄ oxide", "family": "silicate glasses and oxynitrides", "design": {"base": "Si", "second": "B", "second_percent": 56, "third": null, "third_percent": 0, "fourth": null, "fourth_percent": 0, "nitrogen": 0}, "nominal_atomic_percent": {"B": 20.59, "O": 63.24, "Si": 16.18}, "method": "One cell of this glass, which learned potentials quenched from the melt and DFT then relaxed. One cell's values scatter about the glass's. Springs kept the hot anions from pairing. So fast a quench leaves more disorder than a real glass has, and the composition may really crystallise or unmix. VASP then calculated the cells in r²SCAN+rVV10 at one k-point, without spin. A learned potential proposes how the ions follow a strain or a field, and directions in which it slides are pinned. That can leave one cell's modulus a fifth too high. The moduli are Voigt's averages, an upper bound. Neighbours are counted within 1.32 times the cation's usual distance to its three nearest anions, and their means are over the cations. The mean bond length averages each kind of bond's median. The formation energy is from the elements' crystals and molecules, with no correction. The electrons' responses are plain r²SCAN's. The spectrum is of independent electrons on a finer mesh, with the empty bands raised by HSE06's shift. Tauc's line is fitted where α is 30,000 to 200,000 per cm, and no gap is given where it ends well below the cells' lowest transitions. The index is at 633 nm, from ε∞ in a finite field, with that spectrum's dispersion.", "check_against_measurements": {"summary": "Against measurements on dense films and bulk glasses of oxides and oxynitrides, this method's mean error, and its root-mean-square error in a change, were: density 1% low and 5% (45 cases); Young's modulus 18% low and 21% (29 cases); index 1% high and 3% (34 cases); dielectric constant κ 3% low and 37% (76 cases); Tauc gap 13% low and 23% (31 cases, and 1 with no value). Over amorphous materials of all sorts, they were 1% high and 2% for 50 bond lengths, and 1% high and 13% for 53 coordination numbers. No formation energy or thermal conductivity was compared.", "properties": {"density": {"bar": "met", "least_change_taken_as_resolved": "12%"}, "Young's modulus": {"bar": "missed, with an error in a change of 21% (23% among films), against a bar of 11% and 64% for predicting no change", "least_change_taken_as_resolved": "26%"}, "refractive index": {"bar": "missed, with an error in a change of 4.1% among films, against a bar of 3.5% and 19% for predicting no change", "least_change_taken_as_resolved": "7%"}, "dielectric constant κ": {"bar": "missed, with an error in a change of 37% (45% among films), against a bar of 15% and 90% for predicting no change", "least_change_taken_as_resolved": "57%"}, "Tauc gap": {"bar": "missed, with an error in a change of 23%, against a bar of 9% and 39% for predicting no change", "least_change_taken_as_resolved": "26%"}, "mean bond length": {"bar": "missed, with an error in a change of 2.7% among films, against a bar of 2% and 22% for predicting no change", "least_change_taken_as_resolved": "4%"}, "mean coordination number": {"bar": "missed, with an error in a change of 13% (15% among films), against a bar of 10% and 69% for predicting no change", "least_change_taken_as_resolved": "17%"}}}, "atoms_in_the_cell": {"B": 20, "O": 62, "Si": 16}, "density_g_per_cm3": 2.266, "youngs_modulus_gpa": 55.736, "mean_coordination": 3.444, "mean_bond_length_angstrom": 1.497, "formation_energy_ev_per_atom": -2.736, "static_dielectric_constant": 4.038, "refractive_index": 1.514, "tauc_gap_ev": 8.162, "bulk_modulus_gpa": 37.216, "shear_modulus_gpa": 22.288, "electronic_dielectric_constant": 2.267, "hse06_gap_between_levels_at_gamma_ev": 7.361, "failures": [], "structure_from_the_learned_potential": {"cubic_cell_side_angstrom": 10.67, "positions_angstrom": {"B": [[4.603, 10.127, 9.745], [4.475, 2.336, 3.781], [9.231, 8.293, 8.422], [7.022, 7.16, 9.203], [2.547, 0.91, 3.199], [2.496, 1.632, 0.95], [2.565, 3.016, 9.75], [8.25, 6.621, 1.332], [4.621, 0.966, 7.73], [10.301, 5.153, 8.995], [6.477, 1.962, 2.232], [8.445, 2.425, 5.478], [8.796, 1.728, 3.248], [5.363, 6.825, 3.085], [2.409, 7.693, 2.968], [6.096, 6.875, 0.723], [1.563, 5.26, 3.115], [7.78, 4.868, 8.727], [8.171, 4.414, 4.09], [9.003, 6.46, 4.711]], "O": [[2.938, 0.754, 1.878], [9.055, 9.806, 3.053], [1.017, 1.42, 6.323], [1.089, 9.199, 10.595], [8.005, 10.395, 0.665], [6.473, 9.702, 2.725], [7.32, 3.667, 8.325], [1.807, 2.79, 8.626], [3.812, 5.442, 5.974], [9.674, 1.472, 2.249], [3.67, 9.298, 10.272], [6.958, 5.948, 8.578], [8.237, 1.843, 6.687], [2.798, 4.271, 10.234], [10.382, 0.842, 10.415], [9.881, 5.714, 5.437], [1.661, 6.572, 2.738], [0.571, 5.592, 9.877], [6.049, 7.452, 10.157], [8.996, 5.061, 9.345], [3.455, 1.436, 7.223], [3.131, 1.934, 10.444], [9.23, 7.77, 4.606], [9.248, 1.808, 4.554], [2.219, 9.871, 5.765], [9.883, 9.423, 8.806], [8.678, 3.882, 2.936], [10.253, 10.039, 5.391], [5.569, 10.64, 10.546], [4.702, 3.383, 4.624], [7.993, 5.786, 4.094], [2.988, 7.907, 4.186], [1.355, 0.467, 3.704], [2.594, 6.94, 0.047], [9.435, 6.001, 1.485], [1.319, 2.277, 1.205], [9.802, 7.416, 7.528], [3.743, 7.952, 6.655], [1.441, 0.169, 8.576], [0.019, 4.956, 7.693], [7.612, 1.191, 9.201], [7.973, 8.102, 8.949], [1.449, 6.74, 6.304], [4.591, 10.449, 8.414], [7.48, 9.568, 5.143], [4.801, 5.642, 3.409], [2.862, 6.036, 8.338], [5.733, 1.712, 7.48], [7.119, 5.94, 0.962], [2.589, 8.619, 1.992], [2.476, 4.601, 3.877], [5.201, 2.166, 2.643], [9.818, 3.426, 0.647], [5.911, 7.591, 4.074], [7.883, 3.658, 5.182], [4.798, 9.742, 4.946], [8.157, 7.964, 1.493], [0.508, 4.521, 2.678], [3.392, 1.55, 4.056], [7.414, 1.622, 3.162], [6.773, 2.037, 0.897], [5.296, 7.235, 1.756]], "Si": [[9.024, 9.361, 4.604], [2.198, 5.714, 9.767], [3.448, 8.915, 5.381], [6.159, 9.191, 4.24], [0.348, 10.243, 9.604], [1.911, 1.436, 7.686], [9.79, 4.486, 1.873], [1.001, 0.165, 5.276], [10.65, 6.263, 6.744], [3.957, 4.807, 4.507], [7.227, 2.112, 7.928], [2.501, 8.525, 0.372], [10.438, 1.939, 0.929], [7.905, 9.475, 1.963], [6.976, 0.742, 10.612], [2.98, 6.53, 6.825]]}}, "structure_relaxed_by_dft": {"cubic_cell_side_angstrom": 10.67, "positions_angstrom": {"B": [[4.606, 10.109, 9.745], [4.476, 2.327, 3.793], [9.217, 8.285, 8.404], [7.0, 7.166, 9.209], [2.551, 0.897, 3.2], [2.517, 1.615, 0.939], [2.578, 3.013, 9.753], [8.259, 6.632, 1.343], [4.631, 0.94, 7.716], [10.276, 5.141, 8.989], [6.479, 1.954, 2.231], [8.467, 2.43, 5.474], [8.811, 1.711, 3.238], [5.373, 6.833, 3.113], [2.404, 7.7, 2.981], [6.087, 6.893, 0.737], [1.571, 5.253, 3.111], [7.749, 4.859, 8.74], [8.177, 4.421, 4.074], [8.997, 6.478, 4.678]], "O": [[2.951, 0.744, 1.88], [9.05, 9.846, 3.067], [1.02, 1.437, 6.311], [1.085, 9.209, 10.597], [8.002, 10.389, 0.664], [6.471, 9.715, 2.738], [7.293, 3.655, 8.337], [1.816, 2.788, 8.628], [3.797, 5.439, 5.981], [9.681, 1.477, 2.229], [3.665, 9.286, 10.275], [6.924, 5.941, 8.607], [8.257, 1.852, 6.687], [2.793, 4.268, 10.248], [10.368, 0.837, 10.396], [9.898, 5.736, 5.387], [1.652, 6.577, 2.77], [0.565, 5.57, 9.863], [6.037, 7.476, 10.172], [8.974, 5.054, 9.346], [3.457, 1.419, 7.227], [3.158, 1.931, 10.437], [9.199, 7.792, 4.579], [9.265, 1.804, 4.544], [2.214, 9.874, 5.77], [9.888, 9.403, 8.794], [8.691, 3.893, 2.919], [10.252, 10.041, 5.404], [5.568, 10.633, 10.546], [4.704, 3.375, 4.638], [7.983, 5.794, 4.075], [3.001, 7.918, 4.192], [1.352, 0.456, 3.699], [2.574, 6.937, 0.061], [9.446, 6.002, 1.471], [1.33, 2.251, 1.176], [9.771, 7.41, 7.496], [3.738, 7.954, 6.668], [1.427, 0.17, 8.558], [10.648, 4.954, 7.676], [7.613, 1.189, 9.198], [7.958, 8.102, 8.938], [1.443, 6.739, 6.317], [4.597, 10.425, 8.41], [7.478, 9.596, 5.163], [4.827, 5.645, 3.446], [2.859, 6.036, 8.35], [5.747, 1.676, 7.454], [7.122, 5.968, 0.964], [2.58, 8.621, 1.998], [2.496, 4.593, 3.861], [5.21, 2.154, 2.661], [9.835, 3.426, 0.626], [5.923, 7.609, 4.096], [7.904, 3.664, 5.174], [4.797, 9.752, 4.968], [8.177, 7.972, 1.533], [0.526, 4.51, 2.654], [3.389, 1.539, 4.065], [7.429, 1.622, 3.154], [6.766, 2.033, 0.891], [5.294, 7.239, 1.783]], "Si": [[9.017, 9.382, 4.613], [2.193, 5.708, 9.777], [3.448, 8.92, 5.395], [6.159, 9.211, 4.259], [0.341, 10.238, 9.592], [1.911, 1.44, 7.678], [9.804, 4.487, 1.854], [0.998, 0.17, 5.276], [10.633, 6.26, 6.725], [3.964, 4.8, 4.518], [7.23, 2.105, 7.918], [2.492, 8.525, 0.379], [10.443, 1.936, 0.908], [7.906, 9.485, 1.975], [6.975, 0.737, 10.607], [2.975, 6.531, 6.836]]}}, "run_times": ["melt and quench on the learned potential PET-MAD-S 1.6, 6 runs (98 to 103 atoms): 3,578 to 7,460 s each on 4 vCPUs (AMD EPYC, Intel Xeon).", "r²SCAN+rVV10 relaxation in VASP, 6 runs (98 to 103 atoms): 198 to 1,278 s each on 16 vCPUs (AMD EPYC, Intel Xeon).", "r²SCAN response to a field in VASP, 4 runs (98 to 103 atoms): 693 to 1,843 s each on 16 vCPUs (AMD EPYC, Intel Xeon).", "r²SCAN+rVV10 force constants in VASP, 4 runs (98 to 103 atoms): 379 to 699 s each on 16 vCPUs (AMD EPYC, Intel Xeon).", "r²SCAN+rVV10 elastic constants in VASP, 6 runs (98 to 103 atoms): 739 to 949 s each on 16 vCPUs (AMD EPYC, Intel Xeon).", "HSE06 levels in VASP, 4 runs (98 to 103 atoms): 91 to 173 s each on 16 vCPUs (AMD EPYC, Intel Xeon).", "r²SCAN optical spectrum in VASP, 4 runs (98 to 103 atoms): 321 to 542 s each on 16 vCPUs (AMD EPYC, Intel Xeon).", "r²SCAN response to a field in VASP (again, by damped steps, as the Born charges had missed their sum rule), 2 runs (98 atoms): 947 to 1,131 s each on 16 vCPUs (AMD EPYC, Intel Xeon)."]}